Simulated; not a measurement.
{"formula": "BaCaCr2O8", "space_group": "P-3m1", "property": "Seebeck coefficient against doping and temperature", "of": {"carriers": "holes"}, "method": {"name": "Boltzmann equation at a constant relaxation time, on HSE06's bands with spin–orbit coupling, as our own script fitted them to its levels and r²SCAN's", "program": "The DFT code and BoltzTraP2 26.3.1", "known_error": "In our only tests with gaps over 1 eV in r²SCAN, on three oxides and TiCoSb, whose gaps reach 2.2 eV, it fell short of all 14 measured coefficients, typically by a third."}, "notes": ["BoltzTraP2 interpolated the bands from 40 k-points that symmetry leaves distinct, and misses further points near the edges by about 2 meV.", "Each mass is that of one parabolic band with as many holes and the same conductivity or Seebeck coefficient.", "While one sign of carrier conducts, the coefficient depends on how the relaxation time changes with energy, and not on its length. The second set of values has scattering in proportion to the density of states, which in doped crystals missed measurements by more, nearly always falling short, and sometimes had the wrong sign.", "Doping only moves the Fermi level in the static crystal's bands, which is crude at 10²¹ per cm³. Phonon drag and polarons are left out, and whether the crystal can be so doped or so heated isn't calculated.", "The remaining notes are on the crystal's structure and ground state.", "In a chromate or an alkali metal's vanadate, the gap in r²SCAN can be too wide, as four were by 15 to 23% in our tests."], "caution": "Some of these results are doubtful; see the notes after them.", "values": {"net_doping_per_cm3": [1e+18, 1e+19, 1e+20, 1e+21], "seebeck_coefficient_microvolt_per_K": {"300 K": [661, 463, 268, 95], "600 K": [736, 538, 340, 148], "900 K": [775, 577, 379, 184]}, "seebeck_coefficient_with_scattering_by_density_of_states_microvolt_per_K": {"300 K": [622, 424, 228, 67], "600 K": [695, 497, 299, 111], "900 K": [734, 536, 338, 142]}, "seebeck_coefficient_by_axis_microvolt_per_K": {"a": {"300 K": [661, 463, 268, 95], "600 K": [735, 537, 339, 147], "900 K": [773, 575, 376, 181]}, "c": {"300 K": [620, 424, 234, 132], "600 K": [930, 733, 542, 385], "900 K": [994, 796, 597, 391]}}, "conductivity_over_relaxation_time_1e18_per_ohm_m_s": {"300 K": [0.012, 0.12, 1.1, 11], "600 K": [0.01, 0.1, 1.0, 9.5], "900 K": [0.0085, 0.085, 0.84, 7.7]}, "conductivity_over_relaxation_time_by_axis_1e18_per_ohm_m_s": {"a": {"300 K": [0.017, 0.17, 1.7, 16], "600 K": [0.015, 0.15, 1.5, 14], "900 K": [0.013, 0.13, 1.2, 11]}, "c": {"300 K": [7.9e-05, 0.00079, 0.0073, 0.049], "600 K": [0.00011, 0.0011, 0.011, 0.15], "900 K": [0.00026, 0.0026, 0.026, 0.32]}}, "fermi_level_below_the_valence_band_top_eV": {"300 K": [-0.14, -0.08, -0.02, 0.08], "600 K": [-0.33, -0.21, -0.09, 0.06], "900 K": [-0.54, -0.36, -0.18, 0.02]}, "conductivity_mass_in_electron_masses": {"300 K": [2.4, 2.4, 2.5, 2.6], "600 K": [2.7, 2.7, 2.7, 3.0], "900 K": [3.3, 3.3, 3.3, 3.7]}, "seebeck_mass_in_electron_masses": {"300 K": [3.7, 3.7, 3.6, 3.4], "600 K": [3.3, 3.3, 3.2, 3.0], "900 K": [3.0, 3.0, 2.9, 2.8]}, "highest_power_factor_over_relaxation_time_1e10_W_per_m_K2_s": {"300 K": 11, "600 K": 21, "900 K": 26}, "doping_at_that_power_factor_per_cm3": {"300 K": 5e+20, "600 K": 7e+20, "900 K": 1e+21}, "seebeck_coefficient_at_that_power_factor_microvolt_per_K": {"300 K": 145, "600 K": 173, "900 K": 184}, "gap_of_these_bands_eV": 4.19}, "structure": {"cell": {"a": 5.599, "c": 7.658}, "sites": [["Ba", "1a", 0, 0, 0], ["Ca", "1b", 0, 0, 0.5], ["Cr", "2d", "1/3", "2/3", 0.2224], ["O", "2d", "1/3", "2/3", 0.0106], ["O", "6i", 0.1728, 0.8272, 0.291]], "relaxed_in": "r²SCAN", "starting_structure": "a calculated one from the Alexandria database"}, "ground_state": {"method": "r²SCAN", "program": "dft", "energy_above_hull_meV_per_atom": 41, "magnetic_order": "none"}, "notes_on_the_results": {"notes": ["The bands are r²SCAN's, corrected by a fit to HSE06's own levels at 43 k-points. Near the edges the fit misses a point that is left out of it by about 1 meV, on average.", "The bands have a gap of 4.19 eV, against a gap of 3.05 eV in r²SCAN with spin–orbit coupling.", "Within 0.3 eV of their top, the valence bands have maxima at Γ (one valley) and at A (one valley, 0.06 eV lower). Valleys with a barrier of under 15 meV between them count as one.", "The values without an axis are for grains of all orientations side by side. It can conduct under 5% as well along c as it does at best, so the coefficient there is of little use.", "The highest power factor is sought among the dopings of 10¹⁷ to 10²¹ per cm³ that give the coefficient the carriers' own sign, and leave the Fermi level within 0.5 eV of the gap. At 900 K it is still rising at one of those limits."]}, "run_times": {"this_property": ["r²SCAN+SOC single point with band energies, 3 runs (12 atoms, 48 k-points): from 5 s (bands at 6 k-points) to 18 s (bands at 31 k-points) on 16 vCPUs, summing to 36 s.", "Gaussian-process model of a hybrid's correction to the bands, 3 runs: 1 s each on 4 vCPUs (AMD EPYC), summing to 3 s.", "HSE06+SOC single point with band energies, 2 runs (12 atoms, 18 k-points, light settings): 73 s (bands at 14 k-points) and 2.0 min (bands at 23 k-points) on 16 vCPUs (AMD EPYC).", "BoltzTraP2, band interpolation and Boltzmann transport (12 atoms, 10 bands, 40 irreducible k-points): 4 s on 4 vCPUs (AMD EPYC).", "BoltzTraP2, band interpolation and search for valleys (12 atoms, 10 bands, 40 irreducible k-points): 2 s on 4 vCPUs (AMD EPYC).", "Together these used 62 vCPU-minutes."]}}